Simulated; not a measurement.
{"material": "amorphous Hf₀.₅La₀.₅O₁.₂₇N₀.₃₂ on InSb", "family": "amorphous insulators on silicon, germanium and other cubic channels", "design": {"channel": "InSb", "host": "La", "guest": "Hf", "share": 0.5, "nitrogen": 0.2}, "what": "one cell of amorphous Hf₀.₅La₀.₅O₁.₂₇N₀.₃₂", "formula": "Hf19La19N13O47", "method": "Quenched from the melt with the learned potential PET-MAD, which also gave the vibrations, and relaxed with its cell in r²SCAN (our DFT code). The gap with vibrations is from one snapshot, so its difference from the gap at rest is noisy. A gap is at Γ. It passes over one filled level for every 20 anions, and up to as many empty ones that are spread over fewer than ten atoms. The optical permittivity is from r²SCAN in VASP.", "check_against_measurements": {"summary": "This method failed its check, against internal photoemission from one group on 12 channels and photoemission from seven groups on silicon. Between channels, a change in the insulator's conduction edge over the channel's valence edge was 0.68 eV off (root mean square), where 0.5 was allowed and predicting no change gives 0.70. A change of insulator was 0.69 eV off for electrons, against 0.64, and 0.87 for holes, against 0.92. Without silica, both were about twice as far off as predicting no change. Against internal photoemission, the conduction edges of insulators other than silica lay 0.5 eV too low on silicon, on average, and 0.5 eV too high on germanium. Barriers for holes were 0.7 eV too high on average, and Al₂O₃'s and HfO₂'s on silicon 0.9 to 2.3 eV too high. Nine of the alloy channels weren't compared, SiGe among them. The channel's gap, which the barrier for electrons subtracts, is unchecked, as are the density, the permittivity and the bonds.", "properties": {}}, "caveats": ["By our own rule, a cell is partly crystallised if its cations' strongest Bragg peak is over half a perfect crystal's. Glassy ones have 0.15 to 0.4 of it, and some lie between.", "The hybrid's gaps of these glasses can miss those of real films by about 2 eV either way. Silica's is 9.9 eV against a measured 8.9 (Afanas'ev and Stesmans, 2000)."], "quench_ps": 14.4, "partly_crystallised": false, "density_g_cm3": 7.58, "optical_permittivity_zz": 4.679, "gap_ev": {"r2scan": 3.474, "hse06": 4.326, "dielectric_dependent_pbe0": 4.775, "dielectric_dependent_pbe0_with_vibrations": 4.608}, "cations": {"Hf": {"anions_around": 5.526, "median_bond_angstrom": 2.108}, "La": {"anions_around": 7.053, "median_bond_angstrom": 2.524}}, "largest_force_left_ev_angstrom": 0.058, "structure_from_learned_potential": {"lattice_angstrom": [[11.497, 0.0, 0.0], [0.0, 11.497, 0.0], [0.0, 0.0, 11.497]], "sites_fractional": [["O", 0.0672, 0.9401, 0.0678], ["O", 0.6652, 0.0607, 0.905], ["O", 0.2952, 0.4869, 0.7945], ["N", 0.2247, 0.1241, 0.3484], ["Hf", 0.2165, 0.207, 0.521], ["La", 0.6256, 0.27, 0.8494], ["O", 0.6752, 0.8159, 0.8066], ["Hf", 0.497, 0.7463, 0.0706], ["La", 0.2683, 0.5622, 0.1136], ["O", 0.4324, 0.1236, 0.1225], ["O", 0.5906, 0.628, 0.4277], ["Hf", 0.8342, 0.0488, 0.8498], ["O", 0.8762, 0.7546, 0.1921], ["O", 0.3167, 0.5845, 0.3836], ["O", 0.1632, 0.8319, 0.7565], ["Hf", 0.6786, 0.6344, 0.804], ["La", 0.6384, 0.0458, 0.1126], ["O", 0.8324, 0.9913, 0.0361], ["Hf", 0.9431, 0.7762, 0.4186], ["La", 0.1085, 0.521, 0.4483], ["N", 0.4637, 0.6583, 0.2203], ["O", 0.7885, 0.0665, 0.2572], ["La", 0.2824, 0.0114, 0.0329], ["N", 0.2704, 0.8028, 0.1693], ["La", 0.2204, 0.2987, 0.8661], ["Hf", 0.3448, 0.7512, 0.3281], ["La", 0.8689, 0.7898, 0.9842], ["O", 0.0121, 0.4594, 0.7937], ["Hf", 0.941, 0.0327, 0.1681], ["O", 0.7769, 0.2549, 0.4509], ["O", 0.9274, 0.9103, 0.8299], ["La", 0.8184, 0.0401, 0.473], ["O", 0.2781, 0.67, 0.6125], ["Hf", 0.9469, 0.5851, 0.2157], ["Hf", 0.0959, 0.8042, 0.1742], ["La", 0.5873, 0.2229, 0.5641], ["La", 0.9251, 0.2717, 0.659], ["N", 0.639, 0.48, 0.8996], ["Hf", 0.5568, 0.9416, 0.8249], ["N", 0.6149, 0.4452, 0.2098], ["O", 0.0342, 0.1373, 0.5031], ["La", 0.3816, 0.4833, 0.6011], ["La", 0.4388, 0.0591, 0.3584], ["Hf", 0.9986, 0.5144, 0.9593], ["La", 0.3339, 0.7333, 0.8026], ["O", 0.5182, 0.1056, 0.7479], ["O", 0.4529, 0.8859, 0.9518], ["O", 0.2735, 0.0644, 0.828], ["O", 0.0486, 0.4506, 0.2665], ["O", 0.0665, 0.683, 0.3112], ["O", 0.9703, 0.1987, 0.1865], ["N", 0.7591, 0.614, 0.6517], ["N", 0.0216, 0.6801, 0.5627], ["O", 0.616, 0.0231, 0.4942], ["O", 0.5102, 0.6186, 0.745], ["La", 0.7727, 0.277, 0.2553], ["Hf", 0.9303, 0.5847, 0.6855], ["O", 0.1508, 0.2236, 0.6884], ["O", 0.8711, 0.6254, 0.8633], ["La", 0.0822, 0.0209, 0.7414], ["O", 0.5265, 0.4087, 0.4698], ["N", 0.3976, 0.6259, 0.9764], ["N", 0.0517, 0.6558, 0.0615], ["O", 0.3705, 0.3971, 0.2229], ["La", 0.7295, 0.4833, 0.5013], ["O", 0.6542, 0.2587, 0.0627], ["O", 0.4265, 0.346, 0.98], ["O", 0.7789, 0.8315, 0.439], ["O", 0.7311, 0.3249, 0.6838], ["O", 0.9508, 0.1717, 0.8487], ["O", 0.8513, 0.602, 0.363], ["O", 0.1985, 0.1856, 0.0356], ["O", 0.572, 0.2017, 0.2835], ["N", 0.3866, 0.158, 0.5411], ["O", 0.0037, 0.9026, 0.5346], ["O", 0.5624, 0.8802, 0.1793], ["Hf", 0.1594, 0.7918, 0.588], ["Hf", 0.1184, 0.9979, 0.4177], ["O", 0.9348, 0.4547, 0.5667], ["N", 0.0046, 0.9236, 0.3003], ["O", 0.2116, 0.8379, 0.4213], ["N", 0.6663, 0.6869, 0.0464], ["Hf", 0.4541, 0.485, 0.8738], ["O", 0.1362, 0.4241, 0.0152], ["Hf", 0.3675, 0.0423, 0.6782], ["Hf", 0.4954, 0.2927, 0.1431], ["La", 0.157, 0.2737, 0.205], ["Hf", 0.4849, 0.5086, 0.321], ["N", 0.4483, 0.8847, 0.6937], ["O", 0.483, 0.3625, 0.7336], ["O", 0.461, 0.8522, 0.4044], ["O", 0.2302, 0.3749, 0.4995], ["Hf", 0.6899, 0.5128, 0.0618], ["O", 0.8117, 0.0818, 0.6784], ["O", 0.8675, 0.4832, 0.0821], ["La", 0.6783, 0.7392, 0.2768], ["La", 0.5886, 0.8125, 0.5537], ["O", 0.2142, 0.994, 0.5854]]}, "structure_after_r2scan": {"lattice_angstrom": [[11.384, -0.005, 0.308], [-0.005, 11.576, 0.486], [0.308, 0.486, 11.608]], "sites_fractional": [["O", 0.0744, 0.956, 0.0802], ["O", 0.6543, 0.0723, 0.9142], ["O", 0.2976, 0.5358, 0.7911], ["N", 0.2177, 0.1434, 0.3545], ["Hf", 0.2222, 0.2132, 0.5264], ["La", 0.599, 0.2757, 0.8477], ["O", 0.6788, 0.8229, 0.825], ["Hf", 0.5216, 0.7371, 0.0559], ["La", 0.2641, 0.572, 0.1192], ["O", 0.43, 0.1271, 0.1347], ["O", 0.5633, 0.6209, 0.4483], ["Hf", 0.828, 0.0573, 0.8567], ["O", 0.866, 0.7406, 0.1971], ["O", 0.3085, 0.5845, 0.3814], ["O", 0.1409, 0.7906, 0.7457], ["Hf", 0.6918, 0.6426, 0.8077], ["La", 0.638, 0.0511, 0.1207], ["O", 0.8371, 0.014, 0.04], ["Hf", 0.9519, 0.7835, 0.4325], ["La", 0.1078, 0.5091, 0.4414], ["N", 0.4759, 0.6634, 0.2186], ["O", 0.7825, 0.0691, 0.2639], ["La", 0.2831, 0.0138, 0.0282], ["N", 0.2623, 0.7935, 0.1683], ["La", 0.2093, 0.3347, 0.8434], ["Hf", 0.3478, 0.7518, 0.3194], ["La", 0.8394, 0.791, 0.9973], ["O", 0.0377, 0.467, 0.8035], ["Hf", 0.938, 0.0416, 0.1739], ["O", 0.7832, 0.2317, 0.4576], ["O", 0.9155, 0.9167, 0.8425], ["La", 0.7997, 0.019, 0.4783], ["O", 0.336, 0.7163, 0.5897], ["Hf", 0.9397, 0.5749, 0.217], ["Hf", 0.0881, 0.805, 0.1753], ["La", 0.5797, 0.2157, 0.555], ["La", 0.899, 0.2556, 0.6334], ["N", 0.6416, 0.4768, 0.8827], ["Hf", 0.5644, 0.9524, 0.8238], ["N", 0.6033, 0.4392, 0.2009], ["O", 0.0467, 0.1328, 0.5359], ["La", 0.389, 0.5117, 0.5988], ["La", 0.4262, 0.0604, 0.3605], ["Hf", 0.0088, 0.5359, 0.96], ["La", 0.3273, 0.7577, 0.8154], ["O", 0.494, 0.1184, 0.7584], ["O", 0.4629, 0.8914, 0.9596], ["O", 0.2575, 0.976, 0.8388], ["O", 0.0684, 0.4558, 0.2567], ["O", 0.0417, 0.6789, 0.3164], ["O", 0.9724, 0.2041, 0.1882], ["N", 0.78, 0.6257, 0.6539], ["N", 0.0481, 0.6686, 0.553], ["O", 0.6069, 0.0105, 0.4953], ["O", 0.5265, 0.6372, 0.7394], ["La", 0.7674, 0.2842, 0.2669], ["Hf", 0.9482, 0.583, 0.6876], ["O", 0.2111, 0.1745, 0.7042], ["O", 0.8867, 0.6331, 0.8614], ["La", 0.0786, 0.995, 0.7388], ["O", 0.5238, 0.4011, 0.4666], ["N", 0.4044, 0.6356, 0.9768], ["N", 0.0537, 0.6653, 0.0654], ["O", 0.3642, 0.3976, 0.2321], ["La", 0.7206, 0.4943, 0.528], ["O", 0.6559, 0.2747, 0.0585], ["O", 0.4284, 0.3641, 0.9898], ["O", 0.7793, 0.8099, 0.4434], ["O", 0.7063, 0.3262, 0.6687], ["O", 0.9506, 0.1709, 0.8154], ["O", 0.8135, 0.5253, 0.3344], ["O", 0.207, 0.197, 0.0035], ["O", 0.5699, 0.2019, 0.2894], ["N", 0.3865, 0.1501, 0.5339], ["O", 0.002, 0.8979, 0.5435], ["O", 0.6376, 0.8547, 0.1272], ["Hf", 0.1793, 0.7875, 0.5795], ["Hf", 0.1175, 0.006, 0.4236], ["O", 0.9375, 0.4531, 0.5797], ["N", 0.9998, 0.9297, 0.3113], ["O", 0.2144, 0.8524, 0.4028], ["N", 0.6769, 0.6547, 0.0176], ["Hf", 0.4538, 0.5055, 0.8716], ["O", 0.1478, 0.4384, 0.0137], ["Hf", 0.3552, 0.0482, 0.6894], ["Hf", 0.4922, 0.2992, 0.1466], ["La", 0.1612, 0.2788, 0.178], ["Hf", 0.48, 0.4986, 0.3176], ["N", 0.456, 0.8986, 0.7044], ["O", 0.4495, 0.376, 0.7466], ["O", 0.4752, 0.8559, 0.3661], ["O", 0.2282, 0.3815, 0.5436], ["Hf", 0.6971, 0.4829, 0.0464], ["O", 0.7763, 0.0772, 0.6897], ["O", 0.8771, 0.4777, 0.0807], ["La", 0.6741, 0.7303, 0.2888], ["La", 0.5517, 0.8008, 0.5589], ["O", 0.2221, 0.9704, 0.5802]]}, "run_times": ["r²SCAN and HSE06 on the channel's crystal in our DFT code (8 atoms): 59 s on 16 vCPUs (AMD EPYC).", "melt, quench and vibrations of the glass with PET-MAD, 6 runs (98 atoms): 749 to 2,158 s each on 4 vCPUs (AMD EPYC, Intel Xeon).", "r²SCAN relaxation of the glass in our DFT code, 6 runs (98 atoms): 384 to 1,051 s each on 16 vCPUs (AMD EPYC, Intel Xeon).", "levels of the glass in our DFT code, once with HSE06 and twice with dielectric-dependent PBE0, 6 runs (98 atoms): 467 to 2,624 s each on 16 vCPUs (AMD EPYC, Intel Xeon).", "melt and quench of the insulator on the channel with PET-MAD, 10 runs (270 atoms): 1,353 to 10,587 s each on 16 vCPUs (AMD EPYC).", "r²SCAN relaxation of the stack in our DFT code, 10 runs (270 atoms): 791 to 1,248 s each on 16 vCPUs (AMD EPYC, Intel Xeon)."]}